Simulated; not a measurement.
{"formula": "FeN", "space_group": "F-43m", "property": "surface energy and band edges", "of": {"face": "(1 1 1)", "terminations": ["Fe, with N at 0.64 Å beneath it as cut", "N, with Fe at 0.64 Å beneath it as cut"]}, "method": {"name": "r²SCAN on a slab", "program": "dft", "known_error": "Magnets with a gap are untested, and on ten faces of other crystals ionisation energies were on average 0.8 eV too low in r²SCAN and 0.4 eV off in HSE06, and up to 1.7 and 1.1 too low."}, "notes": ["The slab was started in the crystal's magnetic order, and no other was tried at the face.", "The band edges given are the crystal's own.", "The surface stress is rough: in our test on one face of a metal, it went from 0.8 to 1.9 N/m with the mesh and the thickness.", "The moments are sizes, for each element's outermost atoms, however deep those lie. Each is within a sphere whose radius is about 0.4 of its atom's shortest bond, so a change in that bond at the face changes the value by that alone.", "The cut breaks 11.7 Fe–N (1.92 Å) bonds per nm², for the two new faces together.", "The slab's two sides differ, so its energy and stress are their means, and any pair of numbers is in the order of the terminations.", "The slab's atoms weren't shaken in DFT, so any distortion that orders the orbitals at the face may have been missed. In our tests with a U on six faces whose ions have a choice of orbitals, shaking lowered two surface energies, by 12 and 23%.", "The slab is bare and stoichiometric. A learned potential (PET-OMat) chose its cut and starting positions, from which r²SCAN relaxed it, with its middle held. A reconstruction may have been missed.", "The remaining notes are on the crystal's structure and ground state.", "r²SCAN can choose the wrong magnetic order, or give one to a crystal that really has none."], "caution": "Some of these results are doubtful; see the notes after them.", "structure": {"cell": {"a": 4.441}, "sites": [["Fe", "4a", 0, 0, 0], ["N", "4c", 0.25, 0.25, 0.25]], "relaxed_in": "r²SCAN", "starting_structure": "a measured one from the Crystallography Open Database", "slab": {"atoms": 48, "thickness_A": 15.4, "surface_cell": {"a": 5.43, "b": 6.29, "gamma": 90.0}}}, "values": {"mean_surface_energy_J_per_m2": 1.68, "ionisation_energy_eV": [4.42, 6.1], "electron_affinity_eV": [4.29, 5.97], "work_function_eV": [4.38, 6.05], "mean_tensile_surface_stress_averaged_over_directions_N_per_m": 1.1, "outer_atoms_move_out_from_slab_middle_A": [{"Fe": -0.24}, {"N": -0.24}], "moment_within_spheres_of_topmost_atoms_μB": [{"Fe": 2.79}, {"Fe": 2.57}], "their_moment_within_spheres_in_the_crystal_μB": [{"Fe": 3.18}, {"Fe": 3.18}]}, "ground_state": {"method": "r²SCAN", "program": "dft", "energy_above_hull_meV_per_atom": 0, "magnetic_order": "antiferromagnetic"}, "notes_on_the_results": {"notes": ["The slab has no gap. That may be because its faces have states of their own or charge passes between them, but also because its d or f electrons have filled other orbitals than in the crystal, so all its values are doubtful.", "A calculation of the band edges in HSE06 failed.", "The remaining notes are on the crystal's structure and ground state.", "Its volume ends 10% larger than in the measured structure from which it began, which is beyond the usual error.", "In its magnetic order, a distortion strains the crystal by up to 0.3%, which is averaged out in the structure that is given.", "Calculated moments can open a gap as narrow as this crystal's in one that is really a metal, as r²SCAN's do in TaSe₂, though a real gap may also be wider."]}, "run_times": {"this_property": ["The learned potential PET-OMat, first guess at the structure, which DFT may not use (8 atoms): 9 s on 4 vCPUs (AMD EPYC).", "The learned potential PET-OMat, screening and relaxations of candidate slabs, 3 runs (at most 96 atoms): from 27 s (1 face) to 75 s (7 faces) on 16 vCPUs (AMD EPYC), summing to 2.4 min.", "r²SCAN single point, 18 runs (spin-polarised): from 14 s (8 atoms, 495 k-points) to 9.0 min (80 atoms, 36 k-points, cell with vacuum) on 16 vCPUs (AMD EPYC), summing to 48 min.", "r²SCAN single point, 3 runs (spin-polarised): from 16 s (8 atoms, 396 k-points) to 34 s (32 atoms, 9 k-points, cell with vacuum) on 4 vCPUs (AMD EPYC), summing to 80 s.", "r²SCAN single point, 2 runs (120 atoms, 36 k-points, spin-polarised, cell with vacuum): 4.9 to 8.7 min each on 32 vCPUs (AMD EPYC).", "r²SCAN relaxation in a fixed cell, 11 runs (spin-polarised, cell with vacuum): from 44 s (32 atoms, 25 k-points, 5 steps) to 9.2 min (120 atoms, 18 k-points, 7 steps) on 16 vCPUs (AMD EPYC), summing to 35 min.", "HSE06 single point with band energies (8 atoms, 75 k-points, bands at 5 k-points, spin-polarised): 25 s on 16 vCPUs (AMD EPYC).", "r²SCAN single point with band energies, 2 runs (8 atoms, bands at 1 k-point, spin-polarised): 5 s (75 k-points) and 7 s (245 k-points) on 4 vCPUs (AMD EPYC).", "r²SCAN single point with band energies (48 atoms, 36 k-points, bands at 38 k-points, spin-polarised, cell with vacuum): 2.4 min on 16 vCPUs (AMD EPYC).", "HSE06 single point, with its SCF unconverged, 4 runs (32 atoms, spin-polarised, cell with vacuum): from 2.7 min (9 k-points) to 11 min (16 k-points) on 16 vCPUs (AMD EPYC), summing to 23 min.", "HSE06 single point, with its SCF unconverged, 4 runs (80 atoms, 8 k-points, spin-polarised, cell with vacuum): 42 to 51 min each on 32 vCPUs (AMD EPYC), summing to 3.1 h.", "Together these used 135 vCPU-hours.", "These runs were for 4 cuts of its faces together."]}}